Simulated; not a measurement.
{"material": "amorphous TiO₂", "defect": "H in place of O", "method": "These results are calculated by density functional theory, in the hybrid HSE06 unless a key names another functional. The film is modelled by 6 periodic cells, with no surface, which were chosen from 8 for a low energy and a wide gap. First the learned potential PET-MAD-S 1.6 quenched them from the melt at about 50 K/ps, with springs to keep hot anions from pairing. r²SCAN then aged each by keeping whichever of over 100 local disturbances lowered it, and r²SCAN+rVV10 relaxed it to zero stress. Plain r²SCAN then relaxed its atoms once more. Each site is a random O atom of a cell. The film only relaxes about the defect, and isn't melted or annealed with it, so an impurity that was there during growth may be bonded otherwise. Our plane-wave PAW DFT code relaxed each charge at fixed volume and spin, first in r²SCAN (500 eV) from distorted starts and from the neighbouring charges' structures, and then in HSE06 (450 eV) from the best of those, at Γ. Spin–orbit coupling and zero-point motion are left out. Charged cells have Kumagai and Oba's correction, and vertical levels that of Gake et al., both in our own code, with the film's dielectric constants from perturbation theory in r²SCAN, at Γ in one to three of its cells.", "known_error": "In our tests, mostly on vacancies, H and main-group guests in oxides and nitrides, a site's thermodynamic level in HSE06 moved by 0.05 eV in VASP at the same structures (root mean square), by 0.2 in a cell four times as large, and by 0.2 with 60% more starts, which moved a mean of six sites by 0.1. Most hardly moved, and a few by 1 eV or more. Those starts moved HSE06's vertical levels by 0.4 eV, and formation energies in both HSE06 and r²SCAN by 0.2, apart from two sites in Si₃N₄. Where we compared them, HSE06's gaps of such cells lay from about 1.5 eV under measured ones (SiO₂ and AlN) to about 1 over (Nb₂O₅), so whether a level near an edge is in a real film's gap isn't settled.", "check_against_measurements": "In HSE06, eleven vertical levels in amorphous oxides were 0.9 eV from measured absorption, photoemission and detrapping energies (root mean square), which misses our bar of 0.6, though an absorption also has the attraction that these leave out. The error in a change was 1.2 eV, against 2.1 for predicting none. HSE06's thermodynamic levels in two silicate glasses failed against redox potentials in melts: under 80% of pairs were in order, and changes were worse than predicting none. A melt compensates each charge and these cells don't, and the errors follow the defect's charge, by about 1 eV for each unit.", "definitions": "A level is the Fermi level at which two relaxed charges are equal in energy, whatever barrier lies between them. A vertical level keeps the atoms of its first charge, and has no attraction between electron and hole. Each method's edges are its own highest filled and lowest empty levels of the same cell with nothing added. They can be tail states, and they and the film's own traps can lie on the miscoordinated atoms that a fast quench leaves. U is the level at which a charge gains an electron less that at which it loses one. It is given only at sites where every carrier is on or beside the defect, so its mean needn't be the difference of the mean levels. A carrier counts as spread if under about half of it lies in a sphere of 15 atoms' volume. So small a cell can't hold a shallow, hydrogen-like state. A state with no unpaired electron is spin-restricted. Each method has its own state of each charge, which is the lowest that it found, except that one with a spread carrier has to be 0.7 eV lower to count, and one with a carrier trapped elsewhere 0.5 eV. Charges that weren't tried can be lower, as the film itself can trap further carriers. A bond is any contact within 0.45 Å of the covalent radii's sum that no third atom bridges at over 80°. Formation energies have the Fermi level at the method's own valence edge, and exchange atoms with H₂ molecules and O₂ molecules. They leave out what the glass itself gained, where undoing the defect shows a gain. An atom's spin or share is that in its Voronoi cell.", "charges_tried": ["+1", "0", "−1"], "site": "5 of 6", "place_angstrom": [-0.13, 4.94, 3.57], "bonds_of_the_O_that_was_there_in_r2scan": "Ti at 1.77, Ti at 1.85 Å", "the_host_cells_atoms_by_number_of_bonds_in_r2scan": {"O": {"2": 16, "3": 49, "4": 7}, "Ti": {"5": 12, "6": 21, "7": 3}}, "structure_before_relaxing_made_from_the_r2scan_host": {"lattice_angstrom": [[10.598, 0.088, -0.123], [0.089, 10.547, -0.091], [-0.128, -0.089, 11.126]], "positions_angstrom": {"O1": [3.13, 9.48, 5.54], "O2": [3.75, 8.34, 9.42], "O3": [0.63, 1.91, 8.08], "O4": [7.34, 2.26, 3.4], "O5": [7.53, 2.37, 9.15], "O6": [6.27, 10.16, 5.37], "O7": [8.81, 9.53, 0.02], "O8": [8.12, 7.13, 4.63], "O9": [8.92, 0.26, 5.01], "O10": [9.63, 1.46, 10.42], "O11": [5.44, 4.07, 9.72], "O12": [1.95, 5.38, 2.14], "O13": [6.67, 7.08, 6.96], "O14": [5.39, 8.2, 3.67], "O15": [3.64, 4.04, 0.66], "O16": [0.79, 0.66, 3.8], "O17": [9.02, 5.43, 6.49], "O18": [6.1, 1.52, 6.97], "O19": [10.34, 7.64, 5.94], "O20": [7.91, 5.31, 10.35], "O21": [2.17, 3.1, 3.22], "O22": [5.11, 6.12, 11.08], "O23": [2.23, 6.89, 5.01], "O24": [5.13, 3.42, 3.04], "O25": [3.52, 4.98, 4.67], "O26": [7.21, 5.79, 2.03], "O27": [8.35, 9.03, 6.47], "O28": [0.64, 10.0, 6.58], "O29": [6.01, 10.56, 2.42], "O30": [3.5, 0.93, 7.66], "O31": [9.66, 4.08, 8.82], "O32": [0.9, 4.98, 6.38], "O33": [2.56, 6.31, 10.87], "O34": [4.18, 6.16, 2.51], "O35": [1.37, 2.35, 0.89], "O36": [4.38, 1.67, 1.07], "O37": [5.25, 1.43, 9.38], "O38": [9.12, 7.21, 8.45], "O39": [0.69, 5.95, 9.11], "O40": [3.6, 5.98, 8.48], "O41": [7.16, 1.04, 0.64], "O42": [3.0, 0.09, 2.86], "O43": [9.89, 7.13, 0.0], "O44": [0.43, 8.78, 4.14], "O45": [6.05, 5.76, 4.3], "O46": [0.76, 10.27, 1.14], "O47": [2.78, 3.23, 9.5], "O48": [1.81, 7.35, 7.38], "O49": [5.58, 9.85, 10.35], "O50": [8.08, 4.43, 4.51], "O51": [7.53, 10.13, 8.44], "O52": [6.28, 7.63, 9.26], "O53": [3.29, 3.84, 7.0], "O54": [4.33, 6.8, 6.23], "O55": [10.52, 4.6, 0.42], "O56": [8.95, 1.49, 7.19], "O57": [2.75, 0.55, 10.2], "O58": [6.61, 8.27, 1.22], "O59": [4.0, 8.55, 0.94], "O60": [9.91, 2.73, 2.27], "O61": [2.97, 8.24, 3.13], "O62": [1.12, 8.0, 1.58], "O63": [0.93, 8.61, 9.83], "O64": [8.27, 8.79, 3.0], "O65": [1.73, 1.91, 5.9], "O66": [6.5, 4.29, 7.0], "O67": [9.08, 0.44, 2.24], "O68": [4.9, 9.3, 7.54], "O69": [9.97, 2.68, 5.0], "O70": [6.81, 3.5, 1.24], "O71": [4.1, 1.34, 4.84], "Ti72": [7.53, 0.26, 6.55], "Ti73": [-0.62, 4.42, 5.19], "Ti74": [2.81, 5.58, 6.51], "Ti75": [0.62, 4.04, 2.14], "Ti76": [2.39, 1.54, 4.17], "Ti77": [2.83, 2.16, 11.14], "Ti78": [10.36, 1.41, 0.96], "Ti79": [6.63, 4.93, 0.08], "Ti80": [4.56, 0.14, 6.1], "Ti81": [7.0, 7.32, 3.13], "Ti82": [5.91, 1.85, 1.92], "Ti83": [4.88, 7.5, 7.9], "Ti84": [9.0, 1.65, 3.63], "Ti85": [9.2, 8.66, 4.8], "Ti86": [9.77, 5.48, 10.18], "Ti87": [9.52, 2.36, 8.8], "Ti88": [4.16, 10.36, 9.14], "Ti89": [2.43, 2.4, 7.66], "Ti90": [1.58, 8.54, 5.8], "Ti91": [3.72, 4.79, 10.17], "Ti92": [6.8, 0.66, 9.95], "Ti93": [6.84, 4.29, 3.14], "Ti94": [7.78, 9.87, 1.47], "Ti95": [1.46, 9.57, 2.8], "Ti96": [2.67, 6.98, 1.54], "Ti97": [10.57, 8.75, 0.02], "Ti98": [10.46, 6.39, 7.28], "Ti99": [7.19, 5.58, 5.88], "Ti100": [4.5, 9.42, 2.48], "Ti101": [0.01, 1.09, 6.36], "Ti102": [2.07, 7.3, 9.3], "Ti103": [7.72, 8.19, 8.07], "Ti104": [3.97, 6.92, 4.31], "Ti105": [6.11, 2.94, 8.19], "Ti106": [3.55, 4.41, 2.94], "Ti107": [5.35, 7.99, 10.91], "H108": [-0.13, 4.94, 3.57]}}, "gap_in_hse06_ev": 4.22, "gap_in_r2scan_ev": 2.98, "levels": [{"charges": "+1/0", "above_valence_edge_in_hse06_ev": 3.52, "below_conduction_edge_in_hse06_ev": 0.7, "above_valence_edge_in_r2scan_ev": 2.85, "notes_on_hse06": ["Here the spin changes on the atoms beside the H, and hardly on the H itself."]}, {"charges": "0/−1", "above_valence_edge_in_hse06_ev": 3.76, "below_conduction_edge_in_hse06_ev": 0.46, "above_valence_edge_in_r2scan_ev": 2.92, "notes_on_hse06": ["Here a carrier lies mainly on the film's atoms beyond the defect's first neighbours at charge −1, in a trap that the film has anyway or that the defect made."]}], "vertical_levels": [{"from_charge": "0", "to_charge": "+1", "above_valence_edge_in_hse06_ev": 2.46, "below_conduction_edge_in_hse06_ev": 1.75}], "states_in_hse06": [{"charge": "+1", "unpaired_electrons": 0, "lowest_of_the_charges_tried_at_fermi_levels": "below 3.52 eV", "formation_energy_in_hse06_ev": 0.75, "formation_energy_in_r2scan_ev": 1.67, "correction_included_in_hse06_ev": -0.01, "bonds_of_the_added_H": "Ti at 1.81, Ti at 1.96 Å", "unpaired_electrons_tried_in_either_method": [0], "starts": {"HSE06": 1, "r²SCAN": 7}, "largest_force_ev_per_angstrom": 0.033, "relaxed_positions_of_atoms_that_moved_over_0.15_angstrom": {"O18": [6.32, 1.69, 6.96], "O50": [8.25, 4.54, 4.35], "Ti75": [0.75, 3.9, 2.02], "Ti80": [4.42, 0.0, 6.08], "H108": [0.06, 4.8, 3.63]}}, {"charge": "0", "unpaired_electrons": 1, "carriers": "on or beside the defect", "lowest_of_the_charges_tried_at_fermi_levels": "above 3.52 eV and below 3.76 eV", "formation_energy_in_hse06_ev": 4.27, "formation_energy_in_r2scan_ev": 4.52, "bonds_of_the_added_H": "Ti at 1.84, Ti at 1.86 Å", "atoms_with_most_spin": [{"atom": "Ti73", "spin": 0.85, "from_the_added_atom_angstrom": 1.9, "bonds": "O at 1.85, H at 1.86, O at 1.95, O at 2.01, O at 2.09 Å"}], "other_minima": [{"uncorrected_energy_over_this_in_hse06_ev": 0.06, "unpaired_electrons": 1, "carriers": "some trapped elsewhere in the film"}, {"uncorrected_energy_over_this_in_hse06_ev": 0.2, "unpaired_electrons": 1}], "unpaired_electrons_tried_in_either_method": [1], "starts": {"HSE06": 3, "r²SCAN": 9}, "largest_force_ev_per_angstrom": 0.036, "relaxed_positions_of_atoms_that_moved_over_0.15_angstrom": {"O18": [6.27, 1.65, 6.95], "Ti75": [0.74, 3.9, 2.03], "Ti80": [4.43, 0.03, 6.09], "H108": [0.04, 4.74, 3.51]}}, {"charge": "−1", "unpaired_electrons": 2, "carriers": "some trapped elsewhere in the film", "lowest_of_the_charges_tried_at_fermi_levels": "above 3.76 eV", "formation_energy_in_hse06_ev": 8.03, "formation_energy_in_r2scan_ev": 7.44, "correction_included_in_hse06_ev": 0.08, "bonds_of_the_added_H": "Ti at 1.81, Ti at 1.96 Å", "atoms_with_most_spin": [{"atom": "Ti81", "spin": 0.81, "from_the_added_atom_angstrom": 4.4, "bonds": "O at 1.96, O at 1.97, O at 2.00, O at 2.03, O at 2.21, O at 2.21 Å"}, {"atom": "Ti74", "spin": 0.79, "from_the_added_atom_angstrom": 4.1, "bonds": "O at 1.97, O at 2.02, O at 2.07, O at 2.09, O at 2.12, O at 2.22, O at 2.24 Å"}], "other_minima": [{"uncorrected_energy_over_this_in_hse06_ev": 0.53, "unpaired_electrons": 0}], "unpaired_electrons_tried_in_either_method": [0, 2], "starts": {"HSE06": 2, "r²SCAN": 14}, "largest_force_ev_per_angstrom": 0.028, "relaxed_positions_of_atoms_that_moved_over_0.15_angstrom": {"O18": [6.25, 1.64, 6.96], "O26": [7.13, 5.73, 1.91], "O50": [8.25, 4.53, 4.32], "Ti75": [0.75, 3.91, 2.01], "Ti80": [4.43, 0.03, 6.09], "H108": [0.06, 4.8, 3.61]}}]}